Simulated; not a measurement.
{"molecule": "Ru(tBu-dad)", "what": "The cross section and rate for the ionisation of (1,4-di-tert-butyl-1,4-diazabutadiene)ruthenium by electrons, with its polarisability, in the gas", "formula": "C10H20N2Ru", "ligands": {"tBu-dad": "1,4-di-tert-butyl-1,4-diazabutadiene"}, "about": "Each species is calculated as one molecule in vacuum, in its lowest form found. Molecules are chosen to fill series, and some have never been made.", "series": ["The ions of RuL (L neutral), in the gas", "The ions of Ru(CO)ₙ(tBu-dad), in the gas"], "method": {"structure": "The lowest form found of the neutral, a triplet, from starts that the learned potential OrbMol-v2 proposed. It was relaxed in ωB97X-D3(BJ), in PySCF.", "cross_section": "The binary-encounter-Bethe (BEB) model of Kim and Rudd (Phys. Rev. A 50, 3954), a formula with no fitted constant, on the binding and kinetic energies of Hartree–Fock orbitals from PySCF 2.15.1. Those are in def2-TZVP. The level with the largest share (96%) of the orbital that ωB97X-D3(BJ)'s ion lacks is moved to ωB97M-V's vertical ionisation energy, as is any that lies above that, and the others keep Hartree–Fock's energies, which are often too deep. The rates depend strongly on those levels, so they're rougher than the peak. It's the total over all the ions that a collision gives, but leaves out excitation followed by autoionisation. Orbitals of like energies are listed together. Atoms beyond Ne have that basis uncontracted, and SBKJC core potentials, after Huo and Kim (Chem. Phys. Lett. 319, 576). Ionisation from those cores is left out.", "on_G₀W₀'s_levels": "The same sum, on ωB97X-D3(BJ)'s orbitals in that basis, with their binding energies from PySCF's G₀W₀ (density-fitted, by analytic continuation), and with no level moved. Each estimates a band of the photoelectron spectrum, without spin–orbit coupling, though beyond about 20 eV a real band often breaks up into satellites. Levels that DFT puts deeper than 40 eV only keep DFT's energies, and are marked so. A level's make-up is Löwdin's, in the free atoms' orbitals. Each spin has levels of its own, which only roughly stand for the ion's multiplets.", "dipole_and_polarisability": "ωB97M-V without its VV10 term, in PySCF, with all electrons in x2c-TZVPPall and diffuse functions. The polarisability is the electronic part alone, from the dipole in small static fields."}, "checks_against_measurements": ["On 1 measured peak cross section of a transition metal's compound, BEB on Hartree–Fock's levels is off by 0.30 Å² (2.0%), but that is too few to judge. BEB on G₀W₀'s levels is off by 9.7%.", "The rates, and the cross sections away from the peak, aren't checked.", "On 23 measured first photoelectron bands of transition metals' compounds (mostly closed shells), G₀W₀ is off by a mean of 0.25 eV (2.6%) and at most 0.7 eV, which passes the limit of 5% that was set beforehand. Their deeper levels aren't checked.", "On 16 measured polarisabilities (of hydrides, halides, three metallocenes and OsO4), ωB97M-V is off by a mean of 0.31 Å³ (3.6%), which passes the limit of 6% that was set beforehand, as do its trends. It had no case like this one, so this counts as unchecked."], "doubts": ["Some of these results are doubtful; see the notes after them."], "vertical_ionisation_energy_eV": {"ωB97M-V": 5.44, "PBE0-D3(BJ)": 5.41, "r²SCAN-D4": 5.38, "B2GP-PLYP-D3(BJ)": 5.64}, "Hartree–Fock_orbitals_[binding_eV,kinetic_eV,electrons]": [[5.7, 40.5, 1, "moved to the ionisation energy"], [6.0, 38.2, 1], [8.5, 56.4, 1], [9.0, 53.7, 2], [9.3, 43.0, 1], [10.0, 67.5, 1], [11.1, 52.4, 1], [11.3, 67.4, 1], [11.8, 44.4, 2], [11.9, 33.9, 1], [12.2, 47.9, 2], [12.5, 41.0, 1], [12.7, 48.6, 1], [12.9, 33.2, 1], [12.9, 39.3, 3], [12.9, 43.3, 1], [13.2, 31.5, 1], [13.2, 43.8, 1], [13.9, 35.5, 3], [14.0, 29.2, 4], [14.1, 37.0, 2], [14.8, 28.2, 5], [14.9, 27.3, 2], [15.2, 31.5, 1], [15.5, 28.3, 2], [15.9, 28.7, 2], [16.7, 26.5, 4], [16.8, 29.1, 2], [17.0, 32.2, 2], [17.9, 29.5, 2], [18.6, 38.1, 2], [20.1, 37.6, 2], [21.1, 39.6, 2], [24.4, 44.0, 2], [25.2, 34.7, 5], [25.6, 34.5, 3], [27.7, 43.7, 2], [29.1, 38.5, 2], [31.8, 44.7, 2], [32.6, 45.6, 2], [56.4, 60.3, 1], [58.0, 59.8, 2], [61.5, 59.7, 3], [85.3, 37.3, 1], [88.5, 37.1, 1], [305.3, 435.9, 20], [421.9, 601.8, 4]], "BEB_cross_section_Å²": {"8 eV": 0.999, "10 eV": 1.99, "12 eV": 3.23, "15 eV": 6.29, "20 eV": 13.7, "30 eV": 24.6, "50 eV": 33.8, "70 eV": 35.8, "100 eV": 34.9, "200 eV": 27.9, "500 eV": 16.4, "1000 eV": 9.97}, "its_peak": {"eV": 74, "Å²": 35.9}, "BEB_rate_coefficient_for_Maxwellian_electrons_m³_per_s": {"kT = 2 eV": {"value": 2.7e-15, "with_the_methods'_highest_and_lowest_ionisation_energies": [2.5e-15, 2.8e-15]}, "kT = 3 eV": {"value": 1.2e-14, "with_the_methods'_highest_and_lowest_ionisation_energies": [1.2e-14, 1.3e-14]}, "kT = 5 eV": {"value": 5.8e-14, "with_the_methods'_highest_and_lowest_ionisation_energies": [5.7e-14, 5.8e-14]}, "kT = 10 eV": {"value": 2.6e-13, "with_the_methods'_highest_and_lowest_ionisation_energies": [2.6e-13, 2.6e-13]}}, "on_G₀W₀'s_levels": {"G₀W₀_levels_[binding_eV,kinetic_eV,electrons,make-up]": [[5.4, 48.2, 1, "47% N 2p, 31% C 2p"], [6.0, 54.6, 1, "73% Ru 4d"], [6.3, 47.1, 1, "42% Ru 4d, 39% C 2p"], [6.6, 54.9, 1, "71% Ru 4d"], [7.0, 64.5, 2, "72% Ru 4d"], [7.7, 67.2, 1, "90% Ru 4d"], [7.8, 58.1, 1, "74% Ru 4d, 24% C 2p"], [8.5, 44.4, 1, "61% N 2p, 23% C 2p"], [9.9, 50.5, 1, "40% Ru 4d, 33% N 2p"], [10.5, 48.5, 1, "34% N 2p, 33% C 2p"], [10.7, 47.1, 2, "42% C 2p, 26% N 2p"], [10.9, 44.7, 1, "53% C 2p"], [11.0, 35.1, 1, "73% C 2p"], [11.4, 35.8, 1, "75% C 2p"], [11.9, 38.8, 3, "58% C 2p, 22% H 1s"], [12.1, 33.3, 3, "61% C 2p, 27% H 1s"], [12.2, 40.8, 1, "45% C 2p, 25% N 2p"], [12.5, 32.4, 1, "51% C 2p, 26% H 1s"], [13.0, 37.0, 4, "48% C 2p, 28% H 1s"], [13.1, 29.4, 4, "56% C 2p, 40% H 1s"], [13.9, 28.5, 8, "57% C 2p, 32% H 1s"], [14.4, 29.2, 2, "64% C 2p, 28% H 1s"], [14.8, 29.7, 2, "65% C 2p, 27% H 1s"], [15.3, 27.0, 4, "62% C 2p, 26% H 1s"], [15.5, 31.6, 4, "57% C 2p"], [16.4, 30.4, 2, "61% C 2p, 21% H 1s"], [16.7, 39.0, 2, "40% C 2p, 23% H 1s"], [18.0, 37.8, 2, "38% C 2p, 20% H 1s"], [18.8, 41.0, 2, "28% C 2s, 26% C 2p"], [21.3, 44.7, 2, "34% C 2s, 28% C 2p"], [22.3, 35.5, 8, "47% C 2s, 32% H 1s"], [23.9, 44.8, 2, "39% C 2s, 20% C 2p"], [25.0, 39.5, 2, "57% C 2s"], [27.0, 45.8, 2, "37% C 2s, 32% N 2s"], [27.5, 46.3, 1, "38% C 2s, 35% N 2s"], [27.7, 46.9, 1, "37% N 2s, 36% C 2s"], [50.8, 60.1, 2, "99% Ru 4p", "DFT's"], [51.9, 60.0, 3, "99% Ru 4p", "DFT's"], [52.6, 60.0, 1, "98% Ru 4p", "DFT's"], [75.1, 37.4, 2, "97% Ru 4s", "DFT's"], [279.6, 435.5, 20, "99% C 1s", "DFT's"], [391.7, 601.4, 4, "100% N 1s", "DFT's"]], "BEB_cross_section_Å²": {"8 eV": 1.5, "10 eV": 3.43, "12 eV": 5.53, "15 eV": 10.2, "20 eV": 19.4, "30 eV": 31.9, "50 eV": 41.5, "70 eV": 43.2, "100 eV": 41.6, "200 eV": 32.7, "500 eV": 19.1, "1000 eV": 11.5}, "its_peak": {"eV": 70, "Å²": 43.2}, "BEB_rate_coefficient_for_Maxwellian_electrons_m³_per_s": {"kT = 2 eV": 4.2e-15, "kT = 3 eV": 1.9e-14, "kT = 5 eV": 8.4e-14, "kT = 10 eV": 3.5e-13}, "agreement": "Its first level, at 5.41 eV, is 1% below ωB97M-V's vertical ionisation energy without its spin–orbit shift. Its peak is 21% above that on Hartree–Fock's levels, and its rate at kT = 3 eV is 56% above theirs."}, "in_ωB97M-V": {"dipole_moment_D": 1.59, "mean_polarisability_Å³": 27.8}, "atoms_in_ωB97X-D3(BJ)_Å": "Ru 0.000 0.000 0.000; C -0.623 -1.168 3.696; C -1.405 -0.683 2.469; C -1.290 0.845 2.338; C -2.879 -1.096 2.565; N -0.802 -1.183 1.239; C -0.679 -2.522 0.901; C -0.020 -2.750 -0.268; N 0.433 -1.604 -0.904; C 1.110 -1.576 -2.196; C 0.193 -2.116 -3.302; C 2.424 -2.366 -2.145; C 1.396 -0.084 -2.427; H -0.661 -2.266 3.772; H -1.040 -0.748 4.626; H 0.434 -0.871 3.613; H -0.224 1.136 2.229; H -1.677 1.376 3.220; H -1.863 1.197 1.458; H -2.975 -2.191 2.627; H -3.354 -0.663 3.461; H -3.428 -0.757 1.672; H -1.091 -3.305 1.541; H 0.156 -3.739 -0.695; H -0.748 -1.546 -3.325; H 0.678 -2.046 -4.290; H -0.055 -3.173 -3.119; H 2.968 -2.291 -3.100; H 2.232 -3.432 -1.948; H 3.067 -1.982 -1.338; H 2.065 0.304 -1.635; H 1.882 0.109 -3.396; H 0.445 0.490 -2.424", "notes_on_the_results": {"doubts": ["The methods disagree on the spin of Ru(tBu-dad): the singlet is lower in r²SCAN-D4, by up to 0.09 eV. The relaxed Ru(tBu-dad) is taken as the triplet in every method.", "In ωB97M-V, Ru(tBu-dad)⁺ at the neutral's structure is a mixture of spins (⟨S²⟩ is 1.13, against 0.75 for a pure doublet), and no energy is corrected for that."]}, "run_times": ["ωB97X-D3(BJ) relaxations of a neutral species, with its vibrations, and its single points in four functionals and with spin–orbit coupling, and its ions at that structure, its Hartree–Fock orbitals and its dipole in small fields, in PySCF (33 atoms): 7,592 s on 16 vCPUs (AMD EPYC).", "ωB97X-D3(BJ) single points of a neutral and its cation, with the neutral's Hartree–Fock orbitals and G0W0 levels, in PySCF (33 atoms): 1,513 s on 16 vCPUs (AMD EPYC)."]}